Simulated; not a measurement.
{"material": "V₂B₃ on c-BN(001)", "family": "contacts to nitride semiconductors", "design": {"semiconductor": "c-BN", "face": "(001)", "contact": "V2B3"}, "name": "V₂B₃ on c-BN(001)", "semiconductor": "c-BN", "semiconductor_face": "(001)", "contact": "V2B3", "contact_structure": "relaxed from COD 1510956", "contact_space_group": "Cmcm", "spin": "none, so any magnetic order is left out", "terminating_element": null, "segregated_element": null, "method": "Periodic cells of alternating semiconductor and contact, each with two interfaces and its own orientation of the contact, which takes the strain. The learned potential PET-MAD chose each cell's endings and arrangement. Our DFT code then relaxed all but the semiconductor's middle in r²SCAN (PAW, 480 eV). A barrier joins r²SCAN's Fermi level to the bulk's HSE06 band edges through the electrostatic potential in that middle, with spin–orbit coupling in the valence edge. It and the interface energy are means of the cell's two interfaces. The interface energy is against the bulk semiconductor and the strained contact, whose strain energy is the learned potential's, at the chemical potentials given, which are in the middle of any range that is left free, and against the pure element for any added atoms. That with no reservoir has each cell at the potentials that favour it least, of those that the two crystals allow. A relaxation has settled once its forces are under 0.12 eV/Å and the next step promises under 0.03 eV, or once they are under 0.35 eV/Å and two steps have gained under 0.03 eV.", "check_against_measurements": {"summary": "This method failed its comparison with measurements on such contacts. Against published electron barriers of 13 contacts on GaN and AlN, it was 1.16 eV off (root mean square), though studies of n-type and p-type layers differ by more than that among themselves. Within one study, the difference between two contacts was 1.00 eV off, which is worse than the 0.42 eV of predicting none. AlGaN₂, BN, most compounds and interface energies are unchecked. That comparison came before the search was made to favour stoichiometric faces, and a rerun of most of its cases was still worse than predicting none. The calculated gaps of GaN and AlN are 3.15 and 5.61 eV, against a measured 3.43 (Liu et al., MRS Proceedings) and 6.02 (Physical Review B 82, 075208, 2010). So these values are this method's, and aren't known to be a real contact's.", "properties": {}}, "notes": ["with one cell, the barrier is that of the arrangement found, and another search could give a different one", "every interface is clean and at 0 K; the search lets the outer 3 to 4 Å of each crystal mix, which for a reactive metal can take up most or all of the contact, as that may be only 11 Å thick", "the search is short and can miss the lowest arrangement, and the barriers have no image lowering or band bending", "the k-mesh is shifted to leave out the zone's centre, so states at a band's very edge aren't sampled; a negative barrier means that the Fermi level lies in the band, and its size is rough", "VASP supplied the band edges' small steps from the k-mesh to the true extrema, and the spin–orbit shift", "in choosing the cells, any more or less N than a stoichiometric face has was priced at whichever end of the semiconductor's range of chemical potentials favours it least"], "electron_barrier_eV": 2.76, "hole_barrier_eV": 3.02, "hse06_band_gap_eV": 5.78, "interface_energy_J_per_m2": 5.28, "interface_energy_with_no_reservoir_J_per_m2": 6.31, "values_are": "means over the cells", "cells_without_a_result": 0, "barrier_standard_error_eV": 0.31, "barrier_standard_error_is": "from the difference between a cell's two interfaces", "chemical_potentials_against_the_elements_eV": {"B": -0.71, "N": -1.93, "V": -1.06}, "cells": [{"contact_face": "(010)", "contact_strains_percent": [-3.8, -5.5], "area_angstrom2": 32.6, "formula": "B77N47V24", "electron_barrier_eV": 2.76, "hole_barrier_eV": 3.02, "interface_energy_J_per_m2": 5.28, "rough_electron_barriers_at_the_semiconductors_upper_and_lower_faces_from_the_field_in_its_middle_eV": [2.45, 3.08], "k_mesh": [6, 6, 1], "largest_force_eV_per_angstrom": 0.322, "relaxation_settled": true, "thickest_mixed_layer_angstrom": 0.0, "contact_atoms": 55, "contact_atoms_over_3.6_angstrom_from_the_semiconductors": 35, "structure_from_the_learned_potential": {"lattice_angstrom": [[2.555, 5.11, 0.0], [-5.11, 2.555, 0.0], [-0.341, -1.513, 31.111]], "species": ["V", "V", "V", "V", "B", "B", "B", "B", "B", "B", "B", "V", "V", "V", "V", "N", "N", "N", "B", "B", "B", "B", "B", "N", "N", "N", "N", "N", "B", "B", "B", "B", "B", "N", "N", "N", "N", "N", "B", "B", "B", "B", "B", "N", "N", "N", "N", "N", "B", "B", "B", "B", "B", "N", "N", "N", "N", "N", "B", "B", "B", "B", "B", "N", "N", "N", "N", "N", "B", "B", "B", "B", "B", "N", "N", "N", "N", "N", "B", "B", "B", "B", "B", "N", "N", "N", "N", "N", "B", "B", "B", "B", "B", "N", "N", "N", "N", "N", "B", "B", "B", "B", "B", "N", "N", "N", "N", "B", "V", "V", "V", "V", "B", "B", "B", "B", "B", "B", "B", "B", "V", "V", "V", "V", "B", "B", "B", "B", "B", "B", "B", "B", "V", "V", "V", "V", "V", "V", "V", "V", "B", "B", "B", "B", "B", "B", "B", "B"], "cartesian_positions_angstrom": [[0.002, 4.459, -12.006], [-2.56, 5.748, -12.006], [-1.273, 1.917, -11.994], [-3.839, 3.18, -11.993], [-0.634, 6.328, -11.117], [-1.924, 3.879, -11.116], [1.897, 5.098, -11.084], [0.655, 2.553, -11.084], [-2.555, 2.548, -10.319], [-0.002, 1.27, -10.243], [1.277, 3.825, -10.159], [-1.859, 6.958, -9.492], [-0.696, 3.254, -9.493], [0.687, 5.801, -9.327], [-3.248, 4.401, -9.325], [-1.278, 5.113, -8.294], [-3.782, 2.776, -7.993], [-1.332, 2.34, -7.994], [-0.121, 5.114, -7.234], [-2.432, 5.108, -7.236], [-2.556, 2.554, -7.166], [-0.14, 2.507, -7.165], [-4.97, 2.607, -7.158], [0.002, 3.823, -6.366], [-2.563, 6.398, -6.37], [-2.521, 3.858, -6.289], [-0.04, 6.363, -6.283], [0.002, 1.28, -6.282], [1.276, 3.83, -5.44], [-1.293, 1.261, -5.394], [-3.813, 3.844, -5.39], [-1.282, 6.386, -5.385], [-1.279, 3.84, -5.386], [1.278, 2.561, -4.52], [1.273, 5.1, -4.523], [-3.828, 2.557, -4.506], [-1.282, 2.551, -4.518], [-1.278, 5.113, -4.504], [0.001, 5.108, -3.601], [-2.551, 2.556, -3.6], [-2.556, 5.112, -3.601], [-0.003, -0.001, -3.606], [-0.003, 2.557, -3.608], [0.0, 6.387, -2.71], [-2.555, 3.832, -2.71], [-2.555, 6.387, -2.71], [0.0, 1.278, -2.71], [0.0, 3.832, -2.71], [1.278, 3.832, -1.807], [-1.278, 1.278, -1.807], [-1.278, 3.832, -1.807], [-1.278, 6.387, -1.807], [-3.832, 3.832, -1.807], [1.278, 5.11, -0.903], [-1.278, 2.555, -0.903], [-1.278, 5.11, -0.903], [-3.832, 2.555, -0.903], [-3.832, 5.11, -0.903], [-2.555, 5.11, 0.0], [0.0, 0.0, 0.0], [0.0, 2.555, 0.0], [0.0, 5.11, 0.0], [-2.555, 2.555, 0.0], [-2.555, 6.387, 0.903], [0.0, 1.278, 0.903], [0.0, 3.832, 0.903], [0.0, 6.387, 0.903], [-2.555, 3.832, 0.903], [-1.278, 3.832, 1.807], [-1.278, 6.387, 1.807], [-3.832, 3.832, 1.807], [1.278, 3.832, 1.807], [-1.278, 1.278, 1.807], [-1.278, 5.11, 2.71], [-3.832, 2.555, 2.71], [-3.832, 5.11, 2.71], [1.278, 5.11, 2.71], [-1.278, 2.555, 2.71], [0.0, 2.563, 3.598], [0.0, 5.112, 3.598], [-2.555, 2.552, 3.599], [-2.552, 5.111, 3.594], [0.0, 0.002, 3.598], [-2.554, 6.384, 4.508], [-0.007, 1.285, 4.512], [0.004, 3.842, 4.514], [-2.554, 3.83, 4.505], [-2.563, 1.274, 4.52], [-3.834, 3.838, 5.365], [1.29, 3.834, 5.392], [-1.269, 3.819, 5.394], [-1.295, 1.3, 5.404], [-1.286, 6.38, 5.406], [-3.814, 5.115, 6.306], [-3.858, 2.55, 6.311], [-1.284, 2.571, 6.316], [1.286, 5.087, 6.323], [-1.281, 5.119, 6.345], [-0.006, 0.231, 7.06], [-2.548, 4.856, 7.08], [0.013, 2.62, 7.206], [-2.616, 2.585, 7.265], [0.021, 5.071, 7.316], [-2.564, 1.299, 8.085], [-2.598, 3.91, 8.126], [-0.041, 1.201, 8.13], [0.101, 3.759, 8.158], [-1.278, 1.467, 8.873], [0.966, 2.312, 9.662], [-1.496, 3.656, 9.756], [2.196, 4.866, 9.891], [-0.387, 6.122, 10.028], [-0.995, 1.698, 10.601], [-2.283, 5.514, 10.608], [-3.542, 2.946, 10.641], [0.328, 4.224, 10.707], [-2.9, 4.233, 11.494], [-0.319, 2.939, 11.524], [-1.657, 6.792, 11.566], [0.957, 5.509, 11.573], [-2.256, 2.321, 12.399], [0.305, 1.042, 12.414], [-0.988, 4.856, 12.427], [1.571, 3.578, 12.442], [-0.345, 2.944, 13.294], [-2.899, 4.226, 13.288], [0.938, 5.508, 13.305], [-1.622, 6.783, 13.304], [-0.982, 1.674, 14.242], [-3.535, 2.952, 14.235], [0.295, 4.225, 14.238], [-2.26, 5.502, 14.241], [0.935, 2.31, 14.956], [-1.621, 3.589, 14.954], [2.213, 4.867, 14.954], [-0.342, 6.145, 14.954], [-0.981, 1.673, 16.593], [-3.536, 2.952, 16.592], [0.296, 4.227, 16.59], [-2.259, 5.506, 16.592], [0.934, 2.311, 17.312], [-1.621, 3.589, 17.3], [2.212, 4.866, 17.308], [-0.343, 6.144, 17.307], [0.3, 1.034, 18.253], [-2.259, 2.32, 18.254], [1.569, 3.588, 18.253], [-0.982, 4.858, 18.253]]}, "structure_relaxed_in_r2scan": {"lattice_angstrom": [[2.555, 5.11, 0.0], [-5.11, 2.555, 0.0], [-0.316, -1.529, 31.119]], "species": ["V", "V", "V", "V", "B", "B", "B", "B", "B", "B", "B", "V", "V", "V", "V", "N", "N", "N", "B", "B", "B", "B", "B", "N", "N", "N", "N", "N", "B", "B", "B", "B", "B", "N", "N", "N", "N", "N", "B", "B", "B", "B", "B", "N", "N", "N", "N", "N", "B", "B", "B", "B", "B", "N", "N", "N", "N", "N", "B", "B", "B", "B", "B", "N", "N", "N", "N", "N", "B", "B", "B", "B", "B", "N", "N", "N", "N", "N", "B", "B", "B", "B", "B", "N", "N", "N", "N", "N", "B", "B", "B", "B", "B", "N", "N", "N", "N", "N", "B", "B", "B", "B", "B", "N", "N", "N", "N", "B", "V", "V", "V", "V", "B", "B", "B", "B", "B", "B", "B", "B", "V", "V", "V", "V", "B", "B", "B", "B", "B", "B", "B", "B", "V", "V", "V", "V", "V", "V", "V", "V", "B", "B", "B", "B", "B", "B", "B", "B"], "cartesian_positions_angstrom": [[0.001, 4.457, -12.013], [-2.551, 5.749, -12.014], [-1.272, 1.914, -12.014], [-3.833, 3.182, -12.014], [-0.632, 6.321, -11.129], [-1.917, 3.886, -11.13], [1.898, 5.102, -11.122], [0.662, 2.549, -11.122], [-2.553, 2.55, -10.327], [0.002, 1.271, -10.269], [1.28, 3.826, -10.193], [-1.859, 6.96, -9.499], [-0.69, 3.245, -9.498], [0.69, 5.774, -9.353], [-3.244, 4.436, -9.35], [-1.276, 5.105, -8.32], [-3.791, 2.744, -8.003], [-1.321, 2.357, -8.002], [-0.105, 5.111, -7.232], [-2.448, 5.096, -7.231], [-2.556, 2.552, -7.192], [-0.09, 2.498, -7.197], [-5.019, 2.599, -7.195], [0.005, 3.82, -6.365], [-2.558, 6.387, -6.364], [-2.513, 3.848, -6.298], [-0.033, 6.362, -6.306], [0.003, 1.272, -6.293], [1.278, 3.826, -5.451], [-1.294, 1.262, -5.415], [-3.812, 3.837, -5.413], [-1.277, 6.382, -5.412], [-1.27, 3.833, -5.404], [1.279, 2.553, -4.519], [1.276, 5.1, -4.521], [-3.836, 2.551, -4.512], [-1.277, 2.547, -4.513], [-1.276, 5.11, -4.507], [0.0, 5.108, -3.614], [-2.556, 2.555, -3.616], [-2.553, 5.112, -3.615], [-0.002, -0.001, -3.617], [0.0, 2.556, -3.617], [0.0, 6.387, -2.71], [-2.555, 3.832, -2.71], [-2.555, 6.387, -2.71], [0.0, 1.278, -2.71], [0.0, 3.832, -2.71], [1.278, 3.832, -1.807], [-1.278, 1.278, -1.807], [-1.278, 3.832, -1.807], [-1.278, 6.387, -1.807], [-3.832, 3.832, -1.807], [1.278, 5.11, -0.903], [-1.278, 2.555, -0.903], [-1.278, 5.11, -0.903], [-3.832, 2.555, -0.903], [-3.832, 5.11, -0.903], [-2.555, 5.11, 0.0], [0.0, 0.0, 0.0], [0.0, 2.555, 0.0], [0.0, 5.11, 0.0], [-2.555, 2.555, 0.0], [-2.555, 6.387, 0.903], [0.0, 1.278, 0.903], [0.0, 3.832, 0.903], [0.0, 6.387, 0.903], [-2.555, 3.832, 0.903], [-1.278, 3.832, 1.807], [-1.278, 6.387, 1.807], [-3.832, 3.832, 1.807], [1.278, 3.832, 1.807], [-1.278, 1.278, 1.807], [-1.278, 5.11, 2.71], [-3.832, 2.555, 2.71], [-3.832, 5.11, 2.71], [1.278, 5.11, 2.71], [-1.278, 2.555, 2.71], [-0.001, 2.567, 3.608], [-0.001, 5.122, 3.61], [-2.555, 2.553, 3.609], [-2.553, 5.114, 3.608], [-0.0, 0.004, 3.61], [-2.554, 6.388, 4.514], [-0.008, 1.29, 4.51], [-0.005, 3.848, 4.514], [-2.562, 3.831, 4.508], [-2.57, 1.28, 4.527], [-3.842, 3.839, 5.389], [1.282, 3.839, 5.409], [-1.279, 3.828, 5.417], [-1.294, 1.298, 5.422], [-1.288, 6.387, 5.435], [-3.827, 5.116, 6.308], [-3.858, 2.564, 6.32], [-1.281, 2.572, 6.319], [1.281, 5.094, 6.32], [-1.295, 5.119, 6.35], [-0.006, 0.152, 7.119], [-2.56, 4.897, 7.125], [0.008, 2.628, 7.227], [-2.62, 2.578, 7.282], [0.013, 5.067, 7.312], [-2.549, 1.292, 8.071], [-2.613, 3.902, 8.135], [-0.045, 1.176, 8.144], [0.07, 3.775, 8.159], [-1.283, 1.462, 8.844], [0.974, 2.27, 9.65], [-1.502, 3.638, 9.759], [2.258, 4.903, 9.856], [-0.37, 6.102, 10.002], [-0.984, 1.691, 10.587], [-2.268, 5.513, 10.62], [-3.511, 2.927, 10.652], [0.369, 4.206, 10.688], [-2.875, 4.222, 11.503], [-0.294, 2.931, 11.519], [-1.627, 6.775, 11.557], [0.978, 5.495, 11.558], [-2.224, 2.302, 12.39], [0.33, 1.028, 12.404], [-0.961, 4.842, 12.421], [1.607, 3.564, 12.436], [-0.312, 2.933, 13.28], [-2.868, 4.214, 13.28], [0.967, 5.494, 13.289], [-1.594, 6.768, 13.29], [-0.947, 1.661, 14.233], [-3.506, 2.941, 14.223], [0.322, 4.212, 14.232], [-2.232, 5.488, 14.233], [0.966, 2.298, 14.951], [-1.591, 3.574, 14.942], [2.243, 4.854, 14.933], [-0.313, 6.132, 14.943], [-0.951, 1.662, 16.572], [-3.505, 2.937, 16.574], [0.323, 4.212, 16.576], [-2.231, 5.486, 16.572], [0.964, 2.296, 17.305], [-1.591, 3.574, 17.294], [2.242, 4.852, 17.293], [-0.314, 6.129, 17.292], [0.328, 1.016, 18.238], [-2.227, 2.303, 18.246], [1.6, 3.578, 18.239], [-0.956, 4.845, 18.247]]}}], "notes_on_the_results": {"notes": ["the search could add or remove atoms at the chemical potentials given, as if from a reservoir, and the interface energy includes what that gained; had the two crystals been their only source, with pure elements left over, the same cells would give 6.31 J/m², or less if those elements reacted in turn"]}, "run_times": ["structure search with the learned potential PET-MAD (148 atoms): 1,140 s on 16 vCPUs (AMD EPYC).", "r²SCAN relaxation in our DFT code (148 atoms): 160 s on 16 vCPUs (Intel Xeon).", "r²SCAN single point in our DFT code (148 atoms): 878 s on 16 vCPUs (Intel Xeon)."]}